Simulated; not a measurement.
{"formula": "LaSb3O9", "space_group": "Cmcm", "property": "lattice thermal conductivity", "of": {"temperature_K": 600}, "method": {"name": "the phonons' Boltzmann equation with three-phonon, four-phonon and isotope scattering, and wave-like tunnelling between branches, on forces from r²SCAN", "program": "The DFT code, phono3py 4.13 and FourPhonon 1.3, with our own scripts for the force constants", "known_error": "In our test of r²SCAN near 300 K on 44 crystals that are bonded in three dimensions, it lay typically 13% above single crystals' measured values and 50% above polycrystals', and one in ten was off by a factor of 2."}, "notes": ["The conductivity is a mean over directions, for the perfect lattice as it is at 0 K, whether or not that survives to this temperature.", "The force constants were fitted to the forces in 54 randomly displaced supercells, with Born charges found by perturbation theory with r²SCAN.", "The strongest bonds set the cubic forces' share, which says little of a loosely held atom.", "The carriers' medians are weighted by the heat that each mode carries, and that of the free path needn't be the product of the other two. These medians follow whichever modes still carry the heat, so more scattering can raise them.", "Branches are counted from the lowest at each wavevector.", "The phonons' mesh has 210 wavevectors, and a listed mode's share of the heat is that of all its equivalent wavevectors together. The modes nearest Γ also stand for the longer waves that the mesh misses, so their shares, and those of the lowest frequencies, depend on the mesh.", "Tunnelling between branches is in the conductivity, and is left out of the shares of the heat and of the medians.", "The grains' walls are taken to scatter every phonon. The values by axis within one grain have the bulk crystal's tunnelling.", "An element's sites are numbered in the order in which the structure lists them.", "Wavevectors q are in the reciprocal axes of the conventional cell.", "The values leave out spin–orbit coupling.", "The remaining notes are on the crystal's structure and ground state.", "The gap in r²SCAN is typically 20 to 30% too narrow, by our tests."], "values": {"conductivity_W_per_m_K": 3.6, "conductivity_by_axis_W_per_m_K": {"a": 4.4, "b": 3.6, "c": 2.8}, "isotopically_pure_conductivity_W_per_m_K": 3.6, "conductivity_in_100_nm_grains_W_per_m_K": 2.9, "conductivity_by_axis_within_one_100_nm_grain_W_per_m_K": {"a": 3.4, "b": 2.8, "c": 2.5}, "frequency_below_which_heat_is_carried_in_100_nm_grains_cm-1": {"50%": 82, "90%": 288}, "percent_of_heat_by_the_lowest_three_branches_in_100_nm_grains": 41, "lattice_thermal_diffusivity_mm2_per_s": 1.3, "isochoric_heat_capacity_MJ_per_m3_K": 2.86, "heat_carriers": {"median_free_path_nm": 15, "median_speed_km_per_s": 2.8, "median_lifetime_ps": 4.6, "percent_of_heat_capacity_that_carries_half_the_heat": 0.95}, "frequency_below_which_heat_is_carried_cm-1": {"50%": 71, "90%": 250}, "percent_of_heat_by_frequency_cm-1": {"0 to 50": 35, "50 to 100": 34, "100 to 150": 12, "150 to 200": 7, "200 to 250": 2, "250 to 300": 3, "300 to 350": 2, "350 to 400": 1, "over 400": 5}, "percent_of_heat_by_branch": {"1": 18, "2": 19, "3": 14, "4": 3, "5": 4, "6": 5, "7 to 78": 36}, "modes_that_carry_the_most_heat": [{"branch": 2, "at": "q = (1/7, 0, 0)", "equivalent_wavevectors": 2, "frequency_cm-1": 20, "speed_km_per_s": 2.9, "lifetime_ps": 86, "percent_of_heat": 4.2}, {"branch": 3, "at": "q = (0, 1/5, 0)", "equivalent_wavevectors": 2, "frequency_cm-1": 49, "speed_km_per_s": 6.4, "lifetime_ps": 15, "percent_of_heat": 3.7}, {"branch": 1, "at": "q = (0, 1/5, 0)", "equivalent_wavevectors": 2, "frequency_cm-1": 20, "speed_km_per_s": 2.6, "lifetime_ps": 73, "percent_of_heat": 3.0}, {"branch": 3, "at": "q = (0, 1/5, 1/3)", "equivalent_wavevectors": 4, "frequency_cm-1": 46, "speed_km_per_s": 3.6, "lifetime_ps": 17, "percent_of_heat": 3.0}, {"branch": 3, "at": "q = (1/7, 0, 0)", "equivalent_wavevectors": 2, "frequency_cm-1": 49, "speed_km_per_s": 6.0, "lifetime_ps": 13, "percent_of_heat": 2.9}, {"branch": 2, "at": "q = (1/7, 0, 1/3)", "equivalent_wavevectors": 4, "frequency_cm-1": 47, "speed_km_per_s": 4.5, "lifetime_ps": 10, "percent_of_heat": 2.8}, {"branch": 7, "at": "q = (0, 1/5, 1/3)", "equivalent_wavevectors": 4, "frequency_cm-1": 79, "speed_km_per_s": 5.3, "lifetime_ps": 6.8, "percent_of_heat": 2.5}, {"branch": 2, "at": "q = (1/7, 1/5, 1/3)", "equivalent_wavevectors": 8, "frequency_cm-1": 51, "speed_km_per_s": 3.2, "lifetime_ps": 9.7, "percent_of_heat": 2.3}], "heat_capacity_weighted_anharmonic_linewidth_percent_of_frequency": 2.8, "cubic_forces_at_classical_thermal_displacements_percent_of_harmonic": 18, "four_phonon_percent_of_heat_carrying_phonons_scattering": 11, "tunnelling_percent_of_conductivity": 16}, "structure": {"cell": {"a": 6.556, "b": 8.894, "c": 11.816}, "sites": [["La", "4c", 0, 0.2552, 0.25], ["Sb", "4a", 0, 0, 0], ["Sb", "8f", 0, 0.3783, 0.5917], ["O", "4c", 0, 0.5607, 0.25], ["O", "8f", 0, 0.1638, 0.6151], ["O", "8f", 0, 0.3961, 0.074], ["O", "16h", 0.196, 0.112, 0.0984]], "relaxed_in": "r²SCAN", "starting_structure": "a measured one from the Crystallography Open Database"}, "ground_state": {"method": "r²SCAN", "program": "dft", "energy_above_hull_meV_per_atom": 0, "magnetic_order": "none"}, "notes_on_the_results": {"notes": ["The conductivity would be 11% higher without four-phonon scattering, and 1% lower in the relaxation-time approximation.", "Our own correction for the longest sound waves, which phono3py's mesh samples poorly, gives 12% of the conductivity.", "Tunnelling isn't calculated again for the mean values without four-phonon scattering, with one isotope of each element and in grains, but is held at 0.56 W/(m K).", "By the fitted force constants, the lowest optical mode at Γ is 55 cm⁻¹, moving the atoms mostly along a, with 78% of its kinetic energy on La and 19% on O; and the lowest mode of the waves that double the cell, at q = (0, 0, 1/2), is 25 cm⁻¹, moving the atoms mostly along a, with 47% of its kinetic energy on Sb (31% on Sb2 and 16% on Sb1), 27% on La and 26% on O (11% on O4). Under 40 cm⁻¹ the fit can be off by tens of cm⁻¹, and can hide a weak instability.", "A separate calculation of its harmonic spectrum, by frozen waves, found no imaginary mode at its own wavevectors.", "The remaining notes are on the crystal's structure and ground state.", "The crystal's relaxation began in space group P2_1/m with 26 atoms in the primitive cell, and ended within 0.03 Å of the higher symmetry of space group Cmcm."]}, "run_times": {"this_property": ["Drawing of randomly displaced supercells: 2 s on 4 vCPUs (AMD EPYC).", "r²SCAN single point, 19 runs: from 10 s (104 atoms, 2 k-points) to 44 s (130 atoms, 2×2×2 k-mesh) on 16 vCPUs, summing to 5.5 min.", "r²SCAN single point, 39 runs: from 12 s (78 atoms, 2 k-points) to 1.8 min (130 atoms, 2 k-points) on 4 vCPUs, summing to 24 min.", "r²SCAN DFPT permittivity and Born charges with their ground state (26 atoms, 48 k-points, further k-points of its own for the field's response): 70 s on 16 vCPUs (AMD EPYC).", "phono3py and FourPhonon, phonon Boltzmann transport with three-phonon scattering and randomly sampled four-phonon processes, after a fit of force constants to given forces (26 atoms, 210 three-phonon q-points): 4.0 min on 16 vCPUs (Intel Xeon).", "Together these used 4.5 vCPU-hours."]}}